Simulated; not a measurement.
{"formula": "Ba2CaWO6", "space_group": "C2/m", "property": "effective masses", "method": {"name": "r²SCAN without spin–orbit coupling or phonons, as the bare bands' conductivity masses, averaged over each edge's carriers at 300 K", "program": "The DFT code and BoltzTraP2 26.3.1", "known_error": "We have no test on bands as narrow as its holes', whose masses depend strongly on the functional, and whose real carriers often hop as small polarons, while in our tests the electrons' masses of 12 semiconductors were 8% off HSE06's."}, "notes": ["A carrier's mass is the harmonic mean over directions.", "The distance to the next band is the least at one k-point, among the states within 0.1 eV of the edge.", "Coordinates of k are in the reciprocal axes of the conventional cell.", "The remaining notes are on the crystal's structure and ground state.", "In a wide-gap oxide of Ti, V, Nb, Ta, Mo or W, the gap in r²SCAN is typically 0 to 15% below the measured edge of absorption, by our tests."], "structure": {"cell": {"a": 10.282, "b": 5.933, "c": 5.962, "beta": 125.35}, "sites": [["Ba", "4i", 0.2498, 0, 0.7487], ["Ca", "2a", 0, 0, 0], ["W", "2d", 0, 0.5, 0.5], ["O", "4i", 0.272, 0, 0.2342], ["O", "8j", 0.0195, 0.2708, 0.2922]], "relaxed_in": "r²SCAN", "starting_structure": "a calculated one from the Materials Project"}, "values": {"electron_mass_mₑ": 0.9, "electron_masses_by_direction_mₑ": {"along b": 0.81, "at 4° from c": 0.83, "at 4° from the normal to the bc plane": 1.1}, "electron_density_of_states_mass_mₑ": 1.7, "effective_density_of_conduction_states_at_300_K_per_cm3": 5.5e+19, "conduction_bottom_at": "zone-boundary point k = (1, 0, 0)", "distance_to_the_next_conduction_band_eV": 0.87, "hole_mass_mₑ": 3.2, "hole_masses_by_direction_mₑ": {"along c": 3.0, "along b": 3.1, "normal to the bc plane": 3.5}, "hole_density_of_states_mass_mₑ": 11, "effective_density_of_valence_states_at_300_K_per_cm3": 9.4e+20, "valence_top_at": "zone-boundary point k = (0.5, 0.5, −0.5)", "distance_to_the_next_valence_band_eV": 0.0}, "ground_state": {"method": "r²SCAN", "program": "dft", "energy_above_hull_meV_per_atom": 0, "magnetic_order": "none"}, "run_times": {"this_property": ["r²SCAN single point with band energies (10 atoms, 4×4×4 k-mesh, bands at 100 k-points): 13 s on 4 vCPUs (AMD EPYC).", "r²SCAN single point with band energies, 4 runs (10 atoms, 4×4×4 k-mesh): from 6 s (bands at 290 k-points) to 14 s (bands at 320 k-points) on 16 vCPUs (AMD EPYC), summing to 38 s.", "BoltzTraP2, band interpolation and Boltzmann transport (10 atoms, 9 bands, 625 irreducible k-points): 12 s on 4 vCPUs (AMD EPYC).", "Together these used 12 vCPU-minutes."]}}